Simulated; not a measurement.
{"formula": "ZnCoGeO4", "space_group": "P4_122", "property": "lattice thermal conductivity", "of": {"temperature_K": 600}, "method": {"name": "the phonons' Boltzmann equation with three-phonon, four-phonon and isotope scattering but none by spins, and wave-like tunnelling between branches, on forces from r²SCAN+U", "program": "The DFT code, phono3py 4.13 and FourPhonon 1.3, with our own scripts for the force constants", "known_error": "In our test of r²SCAN near 300 K on 44 crystals that are bonded in three dimensions, it lay typically 13% above single crystals' measured values and 50% above polycrystals', and one in ten was off by a factor of 2. None of those was a metal or a magnet, or held hydrogen."}, "notes": ["The crystal is taken as perfectly ordered, and any mixing of its elements on one kind of site, as in a solid solution, would usually lower the conductivity, and greatly if their masses differ widely.", "The conductivity is a mean over directions, for the perfect lattice as it is at 0 K, whether or not that survives to this temperature.", "The force constants were fitted to the forces in 26 randomly displaced supercells, with Born charges found by perturbation theory with PBEsol+U, on the crystal as relaxed in that, with a U of 3.32 eV on Co.", "The forces are those of the antiferromagnetic state that was calculated, at 0 K. Heat that the spins carry is left out, and so is their scattering of phonons. That scattering would lower the lattice's part, above all where the spins are disordered. In our test at 300 K, MnF₂, MnO and MnTe, and NiO and Fe₂O₃ with a U, came out at 0.7 to 1.4 times their measured conductivities, but Cr₂O₃ at 3.4 times.", "The strongest bonds set the cubic forces' share, which says little of a loosely held atom.", "The carriers' medians are weighted by the heat that each mode carries, and that of the free path needn't be the product of the other two. These medians follow whichever modes still carry the heat, so more scattering can raise them.", "Branches are counted from the lowest at each wavevector.", "The phonons' mesh has 245 wavevectors, and a listed mode's share of the heat is that of all its equivalent wavevectors together. The modes nearest Γ also stand for the longer waves that the mesh misses, so their shares, and those of the lowest frequencies, depend on the mesh.", "Tunnelling between branches is in the conductivity, and is left out of the shares of the heat and of the medians.", "An element's sites are numbered in the order in which the structure lists them.", "The heat capacity and the diffusivity too are the vibrations' alone.", "Wavevectors q are in the reciprocal axes of the conventional cell.", "The remaining notes are on the crystal's structure and ground state.", "In our tests on oxides, the gap in r²SCAN with a U missed measured ones by 0.5 eV on average, and was about as often too wide as too narrow.", "r²SCAN+U can choose the wrong magnetic order, or give one to a crystal that really has none."], "values": {"conductivity_W_per_m_K": 7.7, "conductivity_by_axis_W_per_m_K": {"a": 7.5, "b": 7.5, "c": 7.9}, "isotopically_pure_conductivity_W_per_m_K": 7.7, "conductivity_in_100_nm_grains_W_per_m_K": 4.7, "conductivity_by_axis_within_one_100_nm_grain_W_per_m_K": {"a": 4.6, "b": 4.6, "c": 4.7}, "frequency_below_which_heat_is_carried_in_100_nm_grains_cm-1": {"50%": 79, "90%": 192}, "percent_of_heat_by_the_lowest_three_branches_in_100_nm_grains": 74, "lattice_thermal_diffusivity_mm2_per_s": 2.1, "isochoric_heat_capacity_MJ_per_m3_K": 3.68, "heat_carriers": {"median_free_path_nm": 71, "median_speed_km_per_s": 3.6, "median_lifetime_ps": 13, "percent_of_heat_capacity_that_carries_half_the_heat": 0.34}, "frequency_below_which_heat_is_carried_cm-1": {"50%": 64, "90%": 126}, "percent_of_heat_by_frequency_cm-1": {"0 to 25": 3, "25 to 50": 28, "50 to 75": 31, "75 to 100": 19, "100 to 125": 8, "125 to 150": 2, "150 to 175": 1, "175 to 200": 2, "200 to 225": 1, "over 225": 4}, "percent_of_heat_by_branch": {"1": 27, "2": 32, "3": 25, "4": 3, "5": 3, "6": 0, "7 to 84": 9}, "modes_that_carry_the_most_heat": [{"branch": 3, "at": "q = (1/7, 0, 0)", "equivalent_wavevectors": 4, "frequency_cm-1": 58, "speed_km_per_s": 7.0, "lifetime_ps": 24, "percent_of_heat": 7.2}, {"branch": 2, "at": "q = (1/7, 0, 0)", "equivalent_wavevectors": 4, "frequency_cm-1": 33, "speed_km_per_s": 4.0, "lifetime_ps": 68, "percent_of_heat": 6.9}, {"branch": 3, "at": "q = (1/7, 0, 1/5)", "equivalent_wavevectors": 8, "frequency_cm-1": 81, "speed_km_per_s": 6.8, "lifetime_ps": 13, "percent_of_heat": 6.2}, {"branch": 2, "at": "q = (1/7, 0, 1/5)", "equivalent_wavevectors": 8, "frequency_cm-1": 41, "speed_km_per_s": 3.6, "lifetime_ps": 31, "percent_of_heat": 4.2}, {"branch": 1, "at": "q = (0, 0, 1/5)", "equivalent_wavevectors": 2, "frequency_cm-1": 34, "speed_km_per_s": 4.0, "lifetime_ps": 74, "percent_of_heat": 3.8}, {"branch": 1, "at": "q = (1/7, 0, 0)", "equivalent_wavevectors": 4, "frequency_cm-1": 24, "speed_km_per_s": 3.0, "lifetime_ps": 60, "percent_of_heat": 3.4}, {"branch": 2, "at": "q = (0, 0, 1/5)", "equivalent_wavevectors": 2, "frequency_cm-1": 34, "speed_km_per_s": 4.1, "lifetime_ps": 63, "percent_of_heat": 3.3}, {"branch": 3, "at": "q = (1/7, 1/7, 1/5)", "equivalent_wavevectors": 8, "frequency_cm-1": 95, "speed_km_per_s": 6.1, "lifetime_ps": 8.5, "percent_of_heat": 3.0}], "heat_capacity_weighted_anharmonic_linewidth_percent_of_frequency": 3.3, "cubic_forces_at_classical_thermal_displacements_percent_of_harmonic": 20, "four_phonon_percent_of_heat_carrying_phonons_scattering": 7, "tunnelling_percent_of_conductivity": 10}, "structure": {"cell": {"a": 5.949, "c": 8.215}, "sites": [["Zn", "4c", 0.2511, 0.2511, 0.375], ["Co", "4a", 0, 0.2462, 0], ["Ge", "4b", 0.5, 0.2477, 0], ["O", "8d", 0.0321, 0.2724, 0.7473], ["O", "8d", 0.2709, 0.4794, 0.982]], "relaxed_in": "r²SCAN+U (U = 2.3 eV on Co)", "starting_structure": "a calculated one from the Open Quantum Materials Database"}, "ground_state": {"method": "r²SCAN+U", "program": "dft", "energy_above_hull_meV_per_atom": 0, "magnetic_order": "antiferromagnetic"}, "notes_on_the_results": {"notes": ["The conductivity would be 7% higher without four-phonon scattering, and unchanged in the relaxation-time approximation.", "Our own correction for the longest sound waves, which phono3py's mesh samples poorly, gives 19% of the conductivity.", "The grains' walls are taken to scatter every phonon. The conductivity in grains includes 0.79 W/(m K) of tunnelling, which was calculated again with the walls' scattering added to the modes' widths. The values by axis within one grain include tunnelling.", "Tunnelling isn't calculated again for the mean values without four-phonon scattering and with one isotope of each element, but is held at 0.78 W/(m K).", "By the fitted force constants, the lowest optical mode at Γ is 122 cm⁻¹, moving the atoms mostly perpendicular to c, with 52% of its kinetic energy on Zn, 24% on Co, 13% on Ge and 11% on O; and the lowest mode of the waves that double the cell, at Z, is 78 cm⁻¹, moving the atoms mostly perpendicular to c, with 29% of its kinetic energy on Zn, 26% on Co, 24% on Ge and 21% on O (11% on O1). A mode can be low because its atoms are heavy, so these shares needn't show which atom is held most loosely.", "A separate calculation of its harmonic spectrum, by frozen waves, found no imaginary mode at its own wavevectors."]}, "run_times": {"this_property": ["Drawing of randomly displaced supercells: 5 s on 4 vCPUs (AMD EPYC).", "r²SCAN+U single point, 30 runs (spin-polarised): from 89 s (224 atoms, 1 k-point) to 35 min (280 atoms, 4 k-points) on 16 vCPUs, summing to 3.3 h.", "PBEsol+U single point, 2 runs (56 atoms, 3×3×3 k-mesh, spin-polarised): 16 to 19 s each on 16 vCPUs.", "PBEsol+U search for the lowest filling of the orbitals (56 atoms, 4 k-points, spin-polarised, light settings): 2.5 min on 16 vCPUs (AMD EPYC).", "PBEsol+U relaxation, 2 runs (56 atoms, spin-polarised): 49 s (96 k-points, 2 steps) and 58 s (3×3×3 k-mesh, 7 steps) on 16 vCPUs.", "PBEsol+U single point with band energies, 2 runs (56 atoms, 96 k-points, spin-polarised): 96 s (bands at 22 k-points) and 2.7 min (bands at 52 k-points) on 16 vCPUs (Intel Xeon).", "PBEsol+U DFPT permittivity and Born charges with their ground state (56 atoms, 36 k-points, 4×4×4 k-mesh for the field's response in a reduced basis, spin-polarised): 20 min on 32 vCPUs (Intel Xeon).", "phono3py and FourPhonon, phonon Boltzmann transport with three-phonon scattering and randomly sampled four-phonon processes, after a fit of force constants to given forces (28 atoms, 245 three-phonon q-points): 8.8 min on 16 vCPUs (AMD EPYC).", "Together these used 68 vCPU-hours."]}}